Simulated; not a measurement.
{"series": "on α-cristobalite SiO₂(101) with 4.9 single silanols per nm²: first MMe₃ binds at O–H and loses Me as CH₄; and in this step the radical O takes a hydrogen from the grafted group's Me", "what_changes": "the central atom M", "about": "These values are gathered from the members' own records, and the series may have further members that aren't given here. A pair of members is compared in the methods that have both. The methods disagree on it if two put it in opposite orders, each by more than any stated margin, and it's otherwise too close to tell if one is within that margin. Signs are counted likewise. A percentage is null where the mean size is within the margin. Agreement between methods doesn't show that they're right.", "quantities": [{"quantity": "the barrier from the lowest earlier minimum on the surface to the saddle, in eV", "methods_and_checks": ["Plane-wave PAW DFT on slabs in VASP 6.6.1, with no zero-point terms. A learned potential proposed the structures, r²SCAN+rVV10 converged them, and any other method is a single point on those. This sort of step hasn't been checked against measurements. Where 17 of our saddles' energies from the gas were set against experiments, mostly for small molecules on silicon and metals, r²SCAN+rVV10 was off by 0.38 eV on average (70% of their mean size), and too low in 16. On the same structures the error was 0.30 eV (55%) in rev-vdW-DF2, 0.28 eV (51%) in RPBE. These checks, and any counts of repeated searches, are from calculations in our DFT code, another code. On our DFT code's structures for 81 cases, VASP's barriers and energies differed from that code's by a mean 0.016 eV in r²SCAN+rVV10 (1.4% of their mean size), by 0.009 eV or less in HSE06-D3(BJ) and RPBE (under 1%), and by 0.031 eV in rev-vdW-DF2 (3%). In the 38 quickest of 64 cases that were repeated whole, r²SCAN+rVV10's values differed by a median 0.013 eV (1%). But three of those searches ended with another path or site, and had values up to fourfold, or 1.5 eV, apart. RPBE has no dispersion term, so can put a state that dispersion binds, as it does a large adsorbed molecule, far too high. The methods' agreement is therefore also counted without it."], "members": [{"member": "Ga", "note": "Its radical was aimed by rule, with no wider search.", "r²SCAN+rVV10": 0.12, "HSE06-D3(BJ)": 0.17, "rev-vdW-DF2": 0.13, "RPBE": 0.15}, {"member": "In", "note": "Its radical was aimed by rule, with no wider search.", "r²SCAN+rVV10": 0.13, "HSE06-D3(BJ)": 0.17, "rev-vdW-DF2": 0.14, "RPBE": 0.15}], "agreement": {"margin": 0.03, "all methods but RPBE": {"on_each_member's_sign": {"agree": 2, "disagree": 0}, "on_each_pair's_order": {"agree": 0, "disagree": 0, "too_close_to_tell": 1}}, "all methods": {"on_each_member's_sign": {"agree": 2, "disagree": 0}, "on_each_pair's_order": {"agree": 0, "disagree": 0, "too_close_to_tell": 1}}, "HSE06-D3(BJ) against r²SCAN+rVV10": {"on_each_member's_sign": {"agree": 2, "disagree": 0}, "on_each_pair's_order": {"agree": 0, "disagree": 0, "too_close_to_tell": 1}, "mean_difference": 0.045, "mean_absolute_difference_as_percent_of_the_mean_size": 36.0, "mean_absolute_difference_in_changes_between_members_as_percent_of_their_mean_size": null}, "rev-vdW-DF2 against r²SCAN+rVV10": {"on_each_member's_sign": {"agree": 2, "disagree": 0}, "on_each_pair's_order": {"agree": 0, "disagree": 0, "too_close_to_tell": 1}, "mean_difference": 0.01, "mean_absolute_difference_as_percent_of_the_mean_size": 8.0, "mean_absolute_difference_in_changes_between_members_as_percent_of_their_mean_size": null}, "RPBE against r²SCAN+rVV10": {"on_each_member's_sign": {"agree": 2, "disagree": 0}, "on_each_pair's_order": {"agree": 0, "disagree": 0, "too_close_to_tell": 1}, "mean_difference": 0.025, "mean_absolute_difference_as_percent_of_the_mean_size": 20.0, "mean_absolute_difference_in_changes_between_members_as_percent_of_their_mean_size": null}}}, {"quantity": "the largest rise on the whole way from the reactants to the products, any desorption included, in eV", "methods_and_checks": ["Plane-wave PAW DFT on slabs in VASP 6.6.1, with no zero-point terms. A learned potential proposed the structures, r²SCAN+rVV10 converged them, and any other method is a single point on those. This sort of step hasn't been checked against measurements. Where 17 of our saddles' energies from the gas were set against experiments, mostly for small molecules on silicon and metals, r²SCAN+rVV10 was off by 0.38 eV on average (70% of their mean size), and too low in 16. On the same structures the error was 0.30 eV (55%) in rev-vdW-DF2, 0.28 eV (51%) in RPBE. These checks, and any counts of repeated searches, are from calculations in our DFT code, another code. On our DFT code's structures for 81 cases, VASP's barriers and energies differed from that code's by a mean 0.016 eV in r²SCAN+rVV10 (1.4% of their mean size), by 0.009 eV or less in HSE06-D3(BJ) and RPBE (under 1%), and by 0.031 eV in rev-vdW-DF2 (3%). In the 38 quickest of 64 cases that were repeated whole, r²SCAN+rVV10's values differed by a median 0.013 eV (1%). But three of those searches ended with another path or site, and had values up to fourfold, or 1.5 eV, apart. RPBE has no dispersion term, so can put a state that dispersion binds, as it does a large adsorbed molecule, far too high. The methods' agreement is therefore also counted without it."], "members": [{"member": "Ga", "note": "Its radical was aimed by rule, with no wider search.", "r²SCAN+rVV10": 0.33, "HSE06-D3(BJ)": 0.28, "rev-vdW-DF2": 0.42, "RPBE": 0.22}, {"member": "In", "note": "Its radical was aimed by rule, with no wider search.", "r²SCAN+rVV10": 0.33, "HSE06-D3(BJ)": 0.29, "rev-vdW-DF2": 0.48, "RPBE": 0.18}], "agreement": {"margin": 0.03, "all methods but RPBE": {"on_each_member's_sign": {"agree": 2, "disagree": 0}, "on_each_pair's_order": {"agree": 0, "disagree": 0, "too_close_to_tell": 1}}, "all methods": {"on_each_member's_sign": {"agree": 2, "disagree": 0}, "on_each_pair's_order": {"agree": 0, "disagree": 1}}, "HSE06-D3(BJ) against r²SCAN+rVV10": {"on_each_member's_sign": {"agree": 2, "disagree": 0}, "on_each_pair's_order": {"agree": 0, "disagree": 0, "too_close_to_tell": 1}, "mean_difference": -0.045, "mean_absolute_difference_as_percent_of_the_mean_size": 13.6, "mean_absolute_difference_in_changes_between_members_as_percent_of_their_mean_size": null}, "rev-vdW-DF2 against r²SCAN+rVV10": {"on_each_member's_sign": {"agree": 2, "disagree": 0}, "on_each_pair's_order": {"agree": 0, "disagree": 0, "too_close_to_tell": 1}, "mean_difference": 0.12, "mean_absolute_difference_as_percent_of_the_mean_size": 36.4, "mean_absolute_difference_in_changes_between_members_as_percent_of_their_mean_size": null}, "RPBE against r²SCAN+rVV10": {"on_each_member's_sign": {"agree": 2, "disagree": 0}, "on_each_pair's_order": {"agree": 0, "disagree": 0, "too_close_to_tell": 1}, "mean_difference": -0.13, "mean_absolute_difference_as_percent_of_the_mean_size": 39.4, "mean_absolute_difference_in_changes_between_members_as_percent_of_their_mean_size": null}}}, {"quantity": "the saddle's energy from the gas, in eV", "methods_and_checks": ["Plane-wave PAW DFT on slabs in VASP 6.6.1, with no zero-point terms. A learned potential proposed the structures, r²SCAN+rVV10 converged them, and any other method is a single point on those. This sort of step hasn't been checked against measurements. Where 17 of our saddles' energies from the gas were set against experiments, mostly for small molecules on silicon and metals, r²SCAN+rVV10 was off by 0.38 eV on average (70% of their mean size), and too low in 16. On the same structures the error was 0.30 eV (55%) in rev-vdW-DF2, 0.28 eV (51%) in RPBE. These checks, and any counts of repeated searches, are from calculations in our DFT code, another code. On our DFT code's structures for 81 cases, VASP's barriers and energies differed from that code's by a mean 0.016 eV in r²SCAN+rVV10 (1.4% of their mean size), by 0.009 eV or less in HSE06-D3(BJ) and RPBE (under 1%), and by 0.031 eV in rev-vdW-DF2 (3%). In the 38 quickest of 64 cases that were repeated whole, r²SCAN+rVV10's values differed by a median 0.013 eV (1%). But three of those searches ended with another path or site, and had values up to fourfold, or 1.5 eV, apart. RPBE has no dispersion term, so can put a state that dispersion binds, as it does a large adsorbed molecule, far too high. The methods' agreement is therefore also counted without it."], "members": [{"member": "Ga", "note": "Its radical was aimed by rule, with no wider search.", "r²SCAN+rVV10": -0.29, "HSE06-D3(BJ)": -0.02, "rev-vdW-DF2": -0.41, "RPBE": -0.14}, {"member": "In", "note": "Its radical was aimed by rule, with no wider search.", "r²SCAN+rVV10": -0.3, "HSE06-D3(BJ)": -0.04, "rev-vdW-DF2": -0.41, "RPBE": -0.19}], "agreement": {"margin": 0.03, "all methods but RPBE": {"on_each_member's_sign": {"agree": 1, "disagree": 0, "too_close_to_tell": 1}, "on_each_pair's_order": {"agree": 0, "disagree": 0, "too_close_to_tell": 1}}, "all methods": {"on_each_member's_sign": {"agree": 1, "disagree": 0, "too_close_to_tell": 1}, "on_each_pair's_order": {"agree": 0, "disagree": 0, "too_close_to_tell": 1}}, "HSE06-D3(BJ) against r²SCAN+rVV10": {"on_each_member's_sign": {"agree": 1, "disagree": 0, "too_close_to_tell": 1}, "on_each_pair's_order": {"agree": 0, "disagree": 0, "too_close_to_tell": 1}, "mean_difference": 0.265, "mean_absolute_difference_as_percent_of_the_mean_size": 89.8, "mean_absolute_difference_in_changes_between_members_as_percent_of_their_mean_size": null}, "rev-vdW-DF2 against r²SCAN+rVV10": {"on_each_member's_sign": {"agree": 2, "disagree": 0}, "on_each_pair's_order": {"agree": 0, "disagree": 0, "too_close_to_tell": 1}, "mean_difference": -0.115, "mean_absolute_difference_as_percent_of_the_mean_size": 39.0, "mean_absolute_difference_in_changes_between_members_as_percent_of_their_mean_size": null}, "RPBE against r²SCAN+rVV10": {"on_each_member's_sign": {"agree": 2, "disagree": 0}, "on_each_pair's_order": {"agree": 0, "disagree": 0, "too_close_to_tell": 1}, "mean_difference": 0.13, "mean_absolute_difference_as_percent_of_the_mean_size": 44.1, "mean_absolute_difference_in_changes_between_members_as_percent_of_their_mean_size": null}}}, {"quantity": "the adsorption energy, in eV", "methods_and_checks": ["Plane-wave PAW DFT on slabs in VASP 6.6.1, with no zero-point terms. A learned potential proposed the structures, r²SCAN+rVV10 converged them, and any other method is a single point on those. This sort of step hasn't been checked against measurements. Where 17 of our saddles' energies from the gas were set against experiments, mostly for small molecules on silicon and metals, r²SCAN+rVV10 was off by 0.38 eV on average (70% of their mean size), and too low in 16. On the same structures the error was 0.30 eV (55%) in rev-vdW-DF2, 0.28 eV (51%) in RPBE. These checks, and any counts of repeated searches, are from calculations in our DFT code, another code. On our DFT code's structures for 81 cases, VASP's barriers and energies differed from that code's by a mean 0.016 eV in r²SCAN+rVV10 (1.4% of their mean size), by 0.009 eV or less in HSE06-D3(BJ) and RPBE (under 1%), and by 0.031 eV in rev-vdW-DF2 (3%). In the 38 quickest of 64 cases that were repeated whole, r²SCAN+rVV10's values differed by a median 0.013 eV (1%). But three of those searches ended with another path or site, and had values up to fourfold, or 1.5 eV, apart. RPBE has no dispersion term, so can put a state that dispersion binds, as it does a large adsorbed molecule, far too high. The methods' agreement is therefore also counted without it."], "members": [{"member": "Ga", "note": "Its radical was aimed by rule, with no wider search.", "r²SCAN+rVV10": -0.41, "HSE06-D3(BJ)": -0.2, "rev-vdW-DF2": -0.54, "RPBE": -0.29}, {"member": "In", "note": "Its radical was aimed by rule, with no wider search.", "r²SCAN+rVV10": -0.44, "HSE06-D3(BJ)": -0.21, "rev-vdW-DF2": -0.56, "RPBE": -0.33}], "agreement": {"margin": 0.03, "all methods but RPBE": {"on_each_member's_sign": {"agree": 2, "disagree": 0}, "on_each_pair's_order": {"agree": 0, "disagree": 0, "too_close_to_tell": 1}}, "all methods": {"on_each_member's_sign": {"agree": 2, "disagree": 0}, "on_each_pair's_order": {"agree": 0, "disagree": 0, "too_close_to_tell": 1}}, "HSE06-D3(BJ) against r²SCAN+rVV10": {"on_each_member's_sign": {"agree": 2, "disagree": 0}, "on_each_pair's_order": {"agree": 0, "disagree": 0, "too_close_to_tell": 1}, "mean_difference": 0.22, "mean_absolute_difference_as_percent_of_the_mean_size": 51.8, "mean_absolute_difference_in_changes_between_members_as_percent_of_their_mean_size": 66.7}, "rev-vdW-DF2 against r²SCAN+rVV10": {"on_each_member's_sign": {"agree": 2, "disagree": 0}, "on_each_pair's_order": {"agree": 0, "disagree": 0, "too_close_to_tell": 1}, "mean_difference": -0.125, "mean_absolute_difference_as_percent_of_the_mean_size": 29.4, "mean_absolute_difference_in_changes_between_members_as_percent_of_their_mean_size": 33.3}, "RPBE against r²SCAN+rVV10": {"on_each_member's_sign": {"agree": 2, "disagree": 0}, "on_each_pair's_order": {"agree": 0, "disagree": 0, "too_close_to_tell": 1}, "mean_difference": 0.115, "mean_absolute_difference_as_percent_of_the_mean_size": 27.1, "mean_absolute_difference_in_changes_between_members_as_percent_of_their_mean_size": 33.3}}}, {"quantity": "the reaction energy, in eV", "methods_and_checks": ["Plane-wave PAW DFT on slabs in VASP 6.6.1, with no zero-point terms. A learned potential proposed the structures, r²SCAN+rVV10 converged them, and any other method is a single point on those. This sort of step hasn't been checked against measurements. Where 17 of our saddles' energies from the gas were set against experiments, mostly for small molecules on silicon and metals, r²SCAN+rVV10 was off by 0.38 eV on average (70% of their mean size), and too low in 16. On the same structures the error was 0.30 eV (55%) in rev-vdW-DF2, 0.28 eV (51%) in RPBE. These checks, and any counts of repeated searches, are from calculations in our DFT code, another code. On our DFT code's structures for 81 cases, VASP's barriers and energies differed from that code's by a mean 0.016 eV in r²SCAN+rVV10 (1.4% of their mean size), by 0.009 eV or less in HSE06-D3(BJ) and RPBE (under 1%), and by 0.031 eV in rev-vdW-DF2 (3%). In the 38 quickest of 64 cases that were repeated whole, r²SCAN+rVV10's values differed by a median 0.013 eV (1%). But three of those searches ended with another path or site, and had values up to fourfold, or 1.5 eV, apart. RPBE has no dispersion term, so can put a state that dispersion binds, as it does a large adsorbed molecule, far too high. The methods' agreement is therefore also counted without it."], "members": [{"member": "Ga", "note": "Its radical was aimed by rule, with no wider search.", "r²SCAN+rVV10": -0.2, "HSE06-D3(BJ)": -0.04, "rev-vdW-DF2": -0.13, "RPBE": -0.18}, {"member": "In", "note": "Its radical was aimed by rule, with no wider search.", "r²SCAN+rVV10": -0.17, "HSE06-D3(BJ)": -0.01, "rev-vdW-DF2": -0.08, "RPBE": -0.15}], "agreement": {"margin": 0.03, "all methods but RPBE": {"on_each_member's_sign": {"agree": 1, "disagree": 0, "too_close_to_tell": 1}, "on_each_pair's_order": {"agree": 0, "disagree": 0, "too_close_to_tell": 1}}, "all methods": {"on_each_member's_sign": {"agree": 1, "disagree": 0, "too_close_to_tell": 1}, "on_each_pair's_order": {"agree": 0, "disagree": 0, "too_close_to_tell": 1}}, "HSE06-D3(BJ) against r²SCAN+rVV10": {"on_each_member's_sign": {"agree": 1, "disagree": 0, "too_close_to_tell": 1}, "on_each_pair's_order": {"agree": 0, "disagree": 0, "too_close_to_tell": 1}, "mean_difference": 0.16, "mean_absolute_difference_as_percent_of_the_mean_size": 86.5, "mean_absolute_difference_in_changes_between_members_as_percent_of_their_mean_size": null}, "rev-vdW-DF2 against r²SCAN+rVV10": {"on_each_member's_sign": {"agree": 2, "disagree": 0}, "on_each_pair's_order": {"agree": 0, "disagree": 0, "too_close_to_tell": 1}, "mean_difference": 0.08, "mean_absolute_difference_as_percent_of_the_mean_size": 43.2, "mean_absolute_difference_in_changes_between_members_as_percent_of_their_mean_size": null}, "RPBE against r²SCAN+rVV10": {"on_each_member's_sign": {"agree": 2, "disagree": 0}, "on_each_pair's_order": {"agree": 0, "disagree": 0, "too_close_to_tell": 1}, "mean_difference": 0.02, "mean_absolute_difference_as_percent_of_the_mean_size": 10.8, "mean_absolute_difference_in_changes_between_members_as_percent_of_their_mean_size": null}}}]}